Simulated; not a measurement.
{"formula": "PbPaF6", "space_group": "Fm-3m", "property": "refractive index and optical absorption", "method": {"name": "r²SCAN by independent particles, moved to HSE06's gap, without excitons, local fields, phonons or spin–orbit coupling", "program": "dft", "known_error": "In our test on PbTe, whose gap spin–orbit coupling nearly closes, this method falsely made it a solar cell of 28% efficiency."}, "notes": ["Spin–orbit coupling, which is left out, splits a partly filled f shell, and may change the gap and this spectrum markedly.", "The onsets share the error of HSE06's gap. We have no test on such magnets, and in our tests on four magnetic dioxides of actinides HSE06 missed the measured gap by 0.3 eV on average.", "The remaining notes are on the crystal's structure and ground state.", "Few compounds of Pa have been made, so a missing competing phase is likelier than usual.", "A partly filled 5f shell has several states in r²SCAN, and a calculation can end in one that is up to 0.1 eV per atom above the lowest, with another gap and another ranking of the magnetic orders.", "r²SCAN puts the filled 5f levels of protactinium too high and the empty ones too low, so the real gap may be much wider than r²SCAN's, as it was by 1.5 to 2 eV in our tests of three dioxides.", "With spin–orbit coupling a gap in r²SCAN is usually too narrow, so it needn't be nearer the real one than the gap without.", "r²SCAN can choose the wrong magnetic order, or give one to a crystal that really has none."], "caution": "Some of these results are doubtful; see the notes after them.", "structure": {"cell": {"a": 9.316}, "sites": [["Pb", "4a", 0, 0, 0], ["Pa", "4b", 0.5, 0.5, 0.5], ["F", "24e", 0.2636, 0, 0]], "relaxed_in": "r²SCAN", "starting_structure": "a calculated one from the Open Quantum Materials Database"}, "values": {"refractive_index_at_long_wavelengths": 1.44, "electronic_permittivity": 2.07, "refractive_index_at_589_nm": 1.45, "abbe_number": 55, "onset_of_direct_absorption_at_1_per_μm_eV": 5.86, "onset_above_band_gap_eV": 2.33, "onset_of_direct_absorption_at_10_per_μm_eV": 5.92, "direct_absorption_at_589_nm_per_μm": 0, "efficiency_of_an_ideal_solar_cell_0.5_μm_thick_by_direct_absorption_percent": 0.0}, "ground_state": {"method": "r²SCAN", "program": "dft", "energy_above_hull_meV_per_atom": 72, "magnetic_order": "ferromagnetic", "kind_of_order_is_decided_in_this_method": false}, "notes_on_the_results": {"notes": ["Spin–orbit coupling takes much of r²SCAN's gap, so this spectrum, which lacks it, may be far from the real one.", "Every transition is moved up by 1.95 eV, which makes the least direct gap 3.53 eV, as in HSE06. That is also its band gap.", "The transition across r²SCAN's least direct gap, at X, is forbidden or nearly so: its Kane energy 2|p|²/m is under 0.01 eV. No transition at that point up to 3.0 eV higher has a mean Kane energy of 1 eV.", "Direct absorption that is under 1 per μm, but can still matter in a thick piece, begins at the least direct gap of 3.53 eV.", "Up to 11 eV, the mean ε₂, smoothed by 0.1 eV, has 5 peaks, of which the lowest in energy and the most prominent are 0.63 at 6.1 eV, 2.1 at 8.6 eV, 2.1 at 9.8 eV and 3.1 at 10.9 eV.", "The shift exceeds the gap that it corrects, so the strength of the absorption near the edge is uncertain. Where that absorption is strong, the index is uncertain too, even at long wavelengths. In a magnet one shift for all transitions is crude, and those within an ion's own shell, which colour many such crystals, are missing. With Pb and Pa, spin–orbit coupling could lower the edge by anything from almost nothing to about 1.2 eV, and no value from this spectrum is corrected for that. If p, d or f levels of Pb and Pa form a band edge, spin–orbit coupling mixes them, which can brighten a weak or forbidden transition, though not one that parity forbids. r²SCAN misplaces the f levels of Pa, so the transitions from or to them are unreliable.", "The remaining notes are on the crystal's structure and ground state.", "The ground state's moments on protactinium are the spins alone, without the orbital moments that spin–orbit coupling brings. The real moments on protactinium, and their order, may be quite different, or they may vanish.", "The magnetic order is undecided, since the lowest states are too close to rank with confidence.", "The gap depends on the order: in r²SCAN and on the same k-points, another state, with opposed spins and no net moment, has a gap that is 0.13 eV wider."]}, "run_times": {"this_property": ["HSE06 single point with band energies, 2 runs (8 atoms, 4×4×4 k-mesh, bands at 1 k-point, spin-polarised): 25 to 46 s each on 16 vCPUs.", "PBEsol+U single point, 2 runs (8 atoms, 16 k-points, spin-polarised): 4 to 6 s each on 4 vCPUs (Intel Xeon).", "PBEsol+U search for the lowest filling of the orbitals (8 atoms, 16 k-points, spin-polarised, light settings): 8 s on 4 vCPUs (Intel Xeon).", "r²SCAN single point with independent-particle optics, 2 runs (8 atoms, 6×6×6 k-mesh, spin-polarised): 21 s (1 k-point for the optics, 27 empty bands) and 1.9 min (50 empty bands, k·p interpolation between the k-points) on 4 vCPUs (Intel Xeon).", "Together these used 29 vCPU-minutes."]}}